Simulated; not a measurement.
{"formula": "K4Ce3InSe8", "space_group": "R-3m", "property": "relaxed structure and formation energy", "method": {"name": "r²SCAN+rVV10", "program": "dft", "known_error": "On compounds with a large volume per atom in our tests, it missed measured formation enthalpies by 0.06 eV per atom and volumes by 1.7% on average. Its competing phases and elements may have used any of our builds. Put on one zero, their energies agreed within 0.13 meV per atom in nine of ten, but about one magnetic run in fifty ended in another state."}, "notes": ["A learned potential took the relaxation's first steps, and DFT finished it. No distortion of lower symmetry was looked for, except any that an order of spins or orbitals brings, so the crystal may be unstable against one.", "The hull is built from a list of measured and predicted phases of these elements, in the same method. Most of those were relaxed by a learned potential and then loosely by DFT, which in a few left the potential's cell as it was.", "The states at the Fermi level are averaged over about 0.1 eV.", "A label such as K1 counts that element's sites, in the structure's order.", "The formation energy is relative to bcc K, fcc Ce, fcc In and trigonal Se.", "Our list of phases has no other structure of this formula, so none was compared.", "r²SCAN leaves the 4f electron of trivalent Ce at the Fermi level, which can make an insulator a metal. A partly filled 4f shell has several states in r²SCAN, and a calculation can end in one that is up to 0.1 eV per atom above the lowest.", "r²SCAN+rVV10 can give a metal moments that are too large, or that the real one lacks, and can choose the wrong order.", "The moment on Ce is the spin alone, without the orbital moment, which opposes the spin and is usually larger."], "caution": "Some of these results are doubtful; see the notes after them.", "structure": {"cell": {"a": 8.58, "c": 22.7}, "sites": [["K", "3a", 0, 0, 0], ["K", "9e", 0.5, 0, 0], ["Ce", "9d", 0.5, 0, 0.5], ["In", "3b", 0, 0, 0.5], ["Se", "6c", 0, 0, 0.2384], ["Se", "18h", 0.1726, 0.8274, 0.0967]], "relaxed_in": "r²SCAN+rVV10", "before_relaxation": {"source": "a calculated one from the Alexandria database", "space_group": "R-3m", "cell": {"a": 8.715, "c": 22.853}, "sites": [["K", "3a", 0, 0, 0], ["K", "9e", 0.5, 0, 0], ["Ce", "9d", 0.5, 0, 0.5], ["In", "3b", 0, 0, 0.5], ["Se", "6c", 0, 0, 0.2365], ["Se", "18h", 0.1647, 0.8353, 0.0984]]}}, "values": {"formation_energy_eV_per_atom": -1.754, "energy_above_hull_meV_per_atom": 44, "cohesive_energy_eV_per_atom": 4.32, "band_gap_eV": 0.0, "states_at_fermi_level_per_eV_per_atom": 0.36, "unenhanced_sommerfeld_coefficient_mJ_per_K2_per_mol_of_atoms": 0.85, "density_g_per_cm3": 4.56, "volume_Å3_per_atom": 30.15, "magnetic_order": "ferromagnetic", "kind_of_order_is_decided_in_this_method": false, "net_moment_μB_per_formula_unit": 2.88, "dimensions_of_bonding": 3, "is_polar": false, "nearest_neighbours_Å": {"In–Se": 2.87, "Ce–Se": 2.96, "K–Se": 3.28}, "neighbours": {"K1": "6 Se at 3.38 Å [KSe₆ octahedron, angles 82 to 98°]", "K2": "6 Se at 3.28 Å [KSe₆ octahedron, angles 78 to 102°]", "Ce": "6 Se (2 at 2.96 and 4 at 2.98 Å) [CeSe₆ octahedron, angles 84 to 96°]", "In": "6 Se at 2.87 Å [InSe₆ octahedron]", "Se1": "3 Ce at 2.96 Å and 3 K at 3.28 Å", "Se2": "1 In at 2.87 Å, 2 Ce at 2.98 Å and 3 K (2 at 3.28 and 1 at 3.38 Å)"}, "lowest_mixture_of_other_formulas": [{"formula": "KCeSe2", "space_group": "R-3m", "share_of_atoms": 0.75, "formation_energy_eV_per_atom": -2.028, "structure_is_by_analogy": true}, {"formula": "KInSe2", "space_group": "I4/mcm", "share_of_atoms": 0.25, "formation_energy_eV_per_atom": -1.109, "structure_is_by_analogy": true}], "energy_above_that_mixture_meV_per_atom": 44}, "notes_on_the_results": {"notes": ["Through its 6 Se, Ce shares edges with 4 Ce and 2 In. Through its 6 Se, In shares edges with 6 Ce. That count leaves out K.", "The KInSe₂ in the mixture lies 14 meV per atom below a measured form, which is in space group C2/c (COD 1526917).", "The magnetic order is undecided, since the lowest states are too close to rank with confidence."]}, "run_times": {"relaxation_and_ground_state": ["The learned potential PET-MAD, first guess at the structure, which DFT may not use (16 atoms): 10 s on 4 vCPUs (AMD EPYC).", "r²SCAN+rVV10 single point (16 atoms, 25 k-points, spin-polarised): 2.7 min on 4 vCPUs (Intel Xeon).", "r²SCAN+rVV10 single point (16 atoms, 4×4×4 k-mesh, spin-polarised, light settings): 3.2 min on 16 vCPUs (Intel Xeon).", "r²SCAN+rVV10 relaxation (16 atoms, 108 k-points, spin-polarised, 6 steps): 3.9 min on 16 vCPUs (Intel Xeon).", "r²SCAN+rVV10 single point (16 atoms, 4×4×4 k-mesh, light settings): 18 s on 4 vCPUs (Intel Xeon).", "r²SCAN+rVV10 single point, 7 runs (spin-polarised): from 23 s (16 atoms, 4×4×4 k-mesh, light settings) to 3.8 min (16 atoms, 8×8×8 k-mesh) on 16 vCPUs (Intel Xeon), summing to 11 min.", "r²SCAN+rVV10 single point with band energies (16 atoms, 8×8×8 k-mesh, bands at 65 k-points, spin-polarised): 2.9 min on 16 vCPUs (Intel Xeon).", "Together these used 5.8 vCPU-hours."]}}